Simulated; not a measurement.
{"formula": "BiCd2O2(AsO4)", "space_group": "Cmc2_1", "property": "relaxed structure and formation energy", "method": {"name": "r²SCAN", "program": "dft", "known_error": "On oxides and halides in our tests, it missed measured formation enthalpies by 0.07 eV per atom and volumes by 1% on average. Its competing phases and elements may have used any of our builds. Put on one zero, their energies agreed within 0.13 meV per atom in nine of ten, but about one magnetic run in fifty ended in another state."}, "notes": ["A learned potential took the relaxation's first steps, and DFT finished it. No distortion of lower symmetry was looked for, except any that an order of spins or orbitals brings, so the crystal may be unstable against one.", "The values with spin–orbit coupling rest on a further run, with no atom moved. All the others leave it out. In our tests on four compounds of Pb, formation energies lay 0.12 eV per atom below measured enthalpies on average without the coupling, and 0.03 below with it.", "The hull is built from a list of measured and predicted phases of these elements, in the same method. Most of those were relaxed by a learned potential and then loosely by DFT, which in a few left the potential's cell as it was.", "Without spin–orbit coupling, which lowers free atoms of Tl, Pb, Bi and Po, the cohesive energy is too high.", "A label such as O1 counts that element's sites, in the structure's order.", "Our list of phases has no other structure of this formula, so none was compared."], "structure": {"cell": {"a": 8.658, "b": 11.981, "c": 5.462}, "sites": [["Bi", "4a", 0, 0.0943, 0], ["Cd", "8b", 0.1961, 0.3961, 0.0049], ["As", "4a", 0, 0.3172, 0.5444], ["O", "4a", 0, 0.3212, 0.2327], ["O", "4a", 0, 0.444, 0.6856], ["O", "8b", 0.1544, 0.0021, 0.2596], ["O", "8b", 0.1609, 0.2537, 0.6526]], "relaxed_in": "r²SCAN", "before_relaxation": {"source": "a calculated one from the Materials Project", "space_group": "Cmc2_1", "cell": {"a": 8.838, "b": 12.193, "c": 5.528}, "sites": [["Bi", "4a", 0, 0.0935, 0], ["Cd", "8b", 0.1974, 0.3957, 0.0055], ["As", "4a", 0, 0.3166, 0.5458], ["O", "4a", 0, 0.3197, 0.2307], ["O", "4a", 0, 0.4433, 0.6895], ["O", "8b", 0.1542, 0.0025, 0.2597], ["O", "8b", 0.1604, 0.2532, 0.656]]}}, "values": {"formation_energy_eV_per_atom": -1.411, "energy_above_hull_meV_per_atom": 0, "cohesive_energy_eV_per_atom": 3.84, "band_gap_eV": 2.83, "gap_is_direct": false, "least_direct_gap_eV": 2.87, "density_g_per_cm3": 7.09, "volume_Å3_per_atom": 14.16, "magnetic_order": "none", "formation_energy_with_spin_orbit_eV_per_atom": -1.366, "band_gap_with_spin_orbit_eV": 2.86, "least_direct_gap_with_spin_orbit_eV": 2.91, "dimensions_of_bonding": 3, "is_polar": true, "nearest_neighbours_Å": {"As–O": 1.69, "Bi–O": 2.2, "Cd–O": 2.23}, "neighbours": {"Bi": "7 O (4 at 2.20 to 2.24 and 3 at 3.00 to 3.03 Å) [2 more O at 3.55 Å]", "Cd": "7 O at 2.23 to 2.74 Å", "As": "4 O (2 at 1.69 and 2 at 1.70 Å) [AsO₄ tetrahedron, angles 104 to 115°]", "O1": "1 As at 1.70 Å, 2 Cd at 2.29 Å and 1 Bi at 3.00 Å", "O2": "1 As at 1.70 Å and 4 Cd (2 at 2.50 and 2 at 2.74 Å)", "O3": "2 Bi at 2.20 and 2.24 Å and 2 Cd at 2.23 and 2.29 Å", "O4": "1 As at 1.69 Å, 2 Cd at 2.33 and 2.59 Å and 1 Bi at 3.03 Å"}, "shortest_distances_of_other_pairs_Å": {"Cd–Cd": 3.4, "Bi–Cd": 3.54, "Bi–Bi": 3.54}, "lowest_mixture_of_other_formulas": [{"formula": "Bi6CdO4(AsO4)4", "space_group": "P-1", "share_of_atoms": 0.517, "formation_energy_eV_per_atom": -1.433, "structure_is_by_analogy": true}, {"formula": "CdO", "space_group": "Fm-3m", "share_of_atoms": 0.267, "formation_energy_eV_per_atom": -1.257, "structure_is_from": "the Materials Project"}, {"formula": "Cd3(AsO4)2", "space_group": "P2_1/c", "share_of_atoms": 0.217, "formation_energy_eV_per_atom": -1.429, "structure_is_from": "the Materials Project"}], "energy_above_that_mixture_meV_per_atom": -26}, "notes_on_the_results": {"notes": ["Through its 7 O, Bi shares edges with 2 Bi, 6 Cd and 1 As, and corners with 2 Cd and 1 As. Through its 7 O, Cd shares a face with 1 Cd, edges with 3 Bi, 2 Cd and 1 As, and corners with 1 Bi, 4 Cd and 3 As. Through its 4 O, As shares edges with 1 Bi and 2 Cd, and corners with 1 Bi and 6 Cd.", "The formation energy is relative to rhombohedral Bi, hcp Cd, black As (not its usual form) and O₂ molecules.", "The relaxed crystal is itself among the listed phases, one from the Materials Project, and the Materials Project or the COD lists a sample in its space group.", "No moments survive from a start with parallel spins.", "The band gap is indirect, from the zone-boundary point k = (0.5, 0.5, 0) to Γ. The least direct gap lies at Γ. Here k is in the reciprocal axes of the conventional cell.", "Without spin–orbit coupling, a wide gap in r²SCAN of an oxide of Bi is typically within about 10% of the measured edge of absorption."]}, "run_times": {"relaxation_and_ground_state": ["r²SCAN single point, 2 runs (20 atoms): 15 s (24 k-points) and 46 s (45 k-points, spin-polarised) on 4 vCPUs (AMD EPYC).", "r²SCAN single point (20 atoms, 175 k-points): 16 s on 16 vCPUs (AMD EPYC).", "r²SCAN relaxation (20 atoms, 45 k-points, 6 steps): 14 s on 16 vCPUs (AMD EPYC).", "r²SCAN single point with band energies (20 atoms, 45 k-points, bands at 57 k-points): 17 s on 16 vCPUs (AMD EPYC).", "r²SCAN single point with band energies (20 atoms, 45 k-points, bands at 23 k-points): 53 s on 4 vCPUs (AMD EPYC).", "r²SCAN+SOC single point with band energies (20 atoms, 24 k-points, bands at 11 k-points): 26 s on 16 vCPUs (AMD EPYC).", "Together these used 27 vCPU-minutes."]}}